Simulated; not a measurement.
{"formula": "Sn2Nb2O7", "space_group": "C2/m", "property": "infrared spectrum", "method": {"name": "r²SCAN, from the harmonic vibrations at Γ and the Born charges", "program": "dft", "known_error": "In our tests of r²SCAN on 200 measured infrared and Raman lines of 41 crystals, half of the frequencies were within 1.6% and nine in ten within 7%, soft ones worst, but no intensity was compared with a measurement."}, "notes": ["By symmetry, the optical modes are 8Ag + 7Bg, seen in Raman spectra alone; and 6Au + 9Bu, seen in infrared spectra alone.", "Only a few kinds of bond are examined in naming a mode's motion, so it may also stretch others.", "The lines are at their harmonic, transverse frequencies. Stability away from Γ wasn't calculated. Intensities are areas, averaged over directions and for a mole of the formula as it's written. A relative one has the largest as 100, and is null where symmetry forbids the line. Brackets give the direction of the field that is absorbed. Only the main shares of the kinetic energy are given.", "The values leave out spin–orbit coupling.", "The remaining notes are on the crystal's structure and ground state.", "The gap in r²SCAN is typically 20 to 30% too narrow, by our tests."], "caution": "Some of these results are doubtful; see the notes after them.", "structure": {"cell": {"a": 8.043, "b": 7.209, "c": 5.433, "beta": 93.94}, "sites": [["Sn", "4g", 0, 0.2641, 0], ["Nb", "4i", 0.2417, 0, 0.5007], ["O", "2c", 0, 0, 0.5], ["O", "4i", 0.3871, 0, 0.7972], ["O", "8j", 0.1977, 0.3111, 0.7021]], "relaxed_in": "r²SCAN", "starting_structure": "a calculated one from the Alexandria database"}, "values": {"infrared_active_lines": 15, "strongest_line_cm-1": 550, "its_intensity_km_per_mol": 4239, "total_intensity_km_per_mol": 15809, "highest_polar_longitudinal_frequency_cm-1": 855, "lines": [{"frequency_cm-1": 14, "symmetry": "Bg", "relative_intensity": null, "raman_active": true, "kinetic_energy": "Nb 44%, O 29%, Sn 28%"}, {"frequency_cm-1": 63, "symmetry": "Bu (⊥ b)", "relative_intensity": 24, "raman_active": false, "kinetic_energy": "Sn 52%, O 30%, Nb 19%", "motion": "stretches Sn–O"}, {"frequency_cm-1": 75, "symmetry": "Bg", "relative_intensity": null, "raman_active": true, "kinetic_energy": "Sn 95%"}, {"frequency_cm-1": 99, "symmetry": "Au (∥ b)", "relative_intensity": 7, "raman_active": false, "kinetic_energy": "O 94%", "motion": "bends Nb₂O₇ groups"}, {"frequency_cm-1": 99, "symmetry": "Bg", "relative_intensity": null, "raman_active": true, "kinetic_energy": "Sn 65%, O 18%, Nb 17%"}, {"frequency_cm-1": 121, "symmetry": "Ag", "relative_intensity": null, "raman_active": true, "kinetic_energy": "O 83%, Nb 16%", "motion": "turns Nb₂O₇ groups"}, {"frequency_cm-1": 135, "symmetry": "Au (∥ b)", "relative_intensity": 0, "raman_active": false, "kinetic_energy": "Nb 43%, Sn 41%, O 16%"}, {"frequency_cm-1": 154, "symmetry": "Bu (⊥ b)", "relative_intensity": 20, "raman_active": false, "kinetic_energy": "Sn 49%, O 39%"}, {"frequency_cm-1": 164, "symmetry": "Bg", "relative_intensity": null, "raman_active": true, "kinetic_energy": "O 86%", "motion": "bends Nb₂O₇ groups"}, {"frequency_cm-1": 173, "symmetry": "Ag", "relative_intensity": null, "raman_active": true, "kinetic_energy": "Sn 89%"}, {"frequency_cm-1": 185, "symmetry": "Au (∥ b)", "relative_intensity": 12, "raman_active": false, "kinetic_energy": "O 90%", "motion": "bends Nb₂O₇ groups"}, {"frequency_cm-1": 204, "symmetry": "Bu (⊥ b)", "relative_intensity": 3, "raman_active": false, "kinetic_energy": "O 87%", "motion": "bends Nb₂O₇ groups"}, {"frequency_cm-1": 221, "symmetry": "Bu (⊥ b)", "relative_intensity": 2, "raman_active": false, "kinetic_energy": "O 85%", "motion": "bends Nb₂O₇ groups"}, {"frequency_cm-1": 221, "symmetry": "Ag", "relative_intensity": null, "raman_active": true, "kinetic_energy": "Nb 65%, O 31%", "motion": "bends Nb₂O₇ groups"}, {"frequency_cm-1": 290, "symmetry": "Ag", "relative_intensity": null, "raman_active": true, "kinetic_energy": "O 59%, Nb 38%", "motion": "bends Nb₂O₇ groups"}, {"frequency_cm-1": 290, "symmetry": "Bu (⊥ b)", "relative_intensity": 6, "raman_active": false, "kinetic_energy": "O 67%, Nb 29%", "motion": "bends Nb₂O₇ groups"}, {"frequency_cm-1": 314, "symmetry": "Au (∥ b)", "relative_intensity": 16, "raman_active": false, "kinetic_energy": "O 93%", "motion": "bends Nb₂O₇ groups"}, {"frequency_cm-1": 331, "symmetry": "Bu (⊥ b)", "relative_intensity": 7, "raman_active": false, "kinetic_energy": "O 92%", "motion": "bends Nb₂O₇ groups"}, {"frequency_cm-1": 360, "symmetry": "Ag", "relative_intensity": null, "raman_active": true, "kinetic_energy": "Nb 53%, O 44%", "motion": "stretches Nb–O symmetrically"}, {"frequency_cm-1": 360, "symmetry": "Bg", "relative_intensity": null, "raman_active": true, "kinetic_energy": "O 90%", "motion": "turns Nb₂O₇ groups"}, {"frequency_cm-1": 431, "symmetry": "Bg", "relative_intensity": null, "raman_active": true, "kinetic_energy": "O 99%", "motion": "bends Nb₂O₇ groups"}, {"frequency_cm-1": 447, "symmetry": "Ag", "relative_intensity": null, "raman_active": true, "kinetic_energy": "O 99%", "motion": "bends Nb₂O₇ groups"}, {"frequency_cm-1": 460, "symmetry": "Au (∥ b)", "relative_intensity": 13, "raman_active": false, "kinetic_energy": "O 97%", "motion": "bends Nb₂O₇ groups"}, {"frequency_cm-1": 550, "symmetry": "Bu (⊥ b)", "relative_intensity": 100, "raman_active": false, "kinetic_energy": "O 81%, Nb 19%", "motion": "stretches Nb–O antisymmetrically"}, {"frequency_cm-1": 612, "symmetry": "Bu (⊥ b)", "relative_intensity": 94, "raman_active": false, "kinetic_energy": "O 79%, Nb 20%", "motion": "stretches Nb–O antisymmetrically"}, {"frequency_cm-1": 626, "symmetry": "Ag", "relative_intensity": null, "raman_active": true, "kinetic_energy": "O 87%", "motion": "stretches Nb–O antisymmetrically"}, {"frequency_cm-1": 630, "symmetry": "Au (∥ b)", "relative_intensity": 63, "raman_active": false, "kinetic_energy": "O 90%", "motion": "stretches Nb–O antisymmetrically"}, {"frequency_cm-1": 651, "symmetry": "Bg", "relative_intensity": null, "raman_active": true, "kinetic_energy": "O 75%, Nb 24%", "motion": "stretches Nb–O antisymmetrically"}, {"frequency_cm-1": 763, "symmetry": "Ag", "relative_intensity": null, "raman_active": true, "kinetic_energy": "O 95%", "motion": "stretches Nb–O symmetrically"}, {"frequency_cm-1": 832, "symmetry": "Bu (⊥ b)", "relative_intensity": 6, "raman_active": false, "kinetic_energy": "O 98%", "motion": "stretches Nb–O"}]}, "ground_state": {"method": "r²SCAN", "program": "dft", "energy_above_hull_meV_per_atom": 100, "magnetic_order": "none"}, "notes_on_the_results": {"notes": ["The second strongest line, at 612 cm⁻¹, is 94% as strong as the strongest, so a small error could make them change places.", "The Born charges, as means over directions and each element's atoms, are 3.62 for Sn, 5.97 for Nb and −2.74 for O. A line's dipole needn't follow from the mean Born charges, since their principal values run from 2.99 to 4.34 for Sn and from −6.28 to −0.93 for O.", "The lowest vibration at Γ, at 14 cm⁻¹, is too near zero to tell whether the crystal would distort."]}, "run_times": {"this_property": ["r²SCAN DFPT Γ-point phonons, permittivity and Born charges with their ground state (11 atoms, 96 k-points, further k-points of its own for the field's response): 29 s on 16 vCPUs (AMD EPYC).", "r²SCAN DFPT Γ-point phonons with their ground state (11 atoms, 384 k-points): 48 s on 16 vCPUs (AMD EPYC).", "Together these used 21 vCPU-minutes."]}}